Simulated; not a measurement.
{"material": "amorphous Si₆₀Ba₄₀ oxynitride with 20% N", "family": "silicate glasses and oxynitrides", "design": {"base": "Si", "second": "Ba", "second_percent": 40, "third": null, "third_percent": 0, "fourth": null, "fourth_percent": 0, "nitrogen": 20}, "nominal_atomic_percent": {"Ba": 16.3, "N": 11.85, "O": 47.41, "Si": 24.44}, "method": "One cell of this glass, which learned potentials quenched from the melt and DFT then relaxed. One cell's values scatter about the glass's. Springs kept the hot anions from pairing. So fast a quench leaves more disorder than a real glass has, and the composition may really crystallise or unmix. VASP then calculated the cells in r²SCAN+rVV10 at one k-point, without spin. A cell counts as relaxed if no force is over 0.15 eV/Å. A learned potential proposes how the ions follow a strain or a field, and directions in which it slides are pinned. That can leave one cell's modulus a fifth too high. The moduli are Voigt's averages, an upper bound. Neighbours are counted within 1.32 times the cation's usual distance to its three nearest anions, and their means are over the cations. The mean bond length averages each kind of bond's median. The formation energy is from the elements' crystals and molecules, whose runs had their own cutoff and k-meshes, with no correction. The electrons' responses are plain r²SCAN's. The spectrum is of independent electrons on a finer mesh, with the empty bands raised by HSE06's shift. Tauc's line is fitted where α is 30,000 to 200,000 per cm, and no gap is given where it ends well below the cells' lowest transitions. The index is at 633 nm, from ε∞ in a finite field, with that spectrum's dispersion.", "check_against_measurements": {"summary": "Against measurements on dense films and bulk glasses of oxides and oxynitrides, this method's mean error, and its root-mean-square error in a change, were: density 1% low and 5% (45 cases); Young's modulus 18% low and 21% (29 cases); index 1% high and 3% (34 cases); dielectric constant κ 3% low and 37% (76 cases); Tauc gap 13% low and 23% (31 cases, and 1 with no value). Over amorphous materials of all sorts, they were 1% high and 2% for 50 bond lengths, and 1% high and 13% for 53 coordination numbers. No formation energy or thermal conductivity was compared.", "properties": {"density": {"bar": "met", "least_change_taken_as_resolved": "12%"}, "Young's modulus": {"bar": "missed, with an error in a change of 21% (23% among films), against a bar of 11% and 64% for predicting no change", "least_change_taken_as_resolved": "26%"}, "refractive index": {"bar": "missed, with an error in a change of 4.1% among films, against a bar of 3.5% and 19% for predicting no change", "least_change_taken_as_resolved": "7%"}, "dielectric constant κ": {"bar": "missed, with an error in a change of 37% (45% among films), against a bar of 15% and 90% for predicting no change", "least_change_taken_as_resolved": "45%"}, "Tauc gap": {"bar": "missed, with an error in a change of 23%, against a bar of 9% and 39% for predicting no change", "least_change_taken_as_resolved": "26%"}, "mean bond length": {"bar": "missed, with an error in a change of 2.7% among films, against a bar of 2% and 22% for predicting no change", "least_change_taken_as_resolved": "4%"}, "mean coordination number": {"bar": "missed, with an error in a change of 13% (15% among films), against a bar of 10% and 69% for predicting no change", "least_change_taken_as_resolved": "17%"}}}, "atoms_in_the_cell": {"Ba": 17, "N": 12, "O": 49, "Si": 25}, "density_g_per_cm3": 4.083, "youngs_modulus_gpa": 69.948, "mean_coordination": 5.405, "mean_bond_length_angstrom": 2.303, "formation_energy_ev_per_atom": -2.758, "static_dielectric_constant": 11.094, "refractive_index": 1.746, "tauc_gap_ev": 4.818, "bulk_modulus_gpa": 57.559, "shear_modulus_gpa": 26.956, "electronic_dielectric_constant": 2.978, "hse06_gap_between_levels_at_gamma_ev": 3.923, "failures": [], "structure_from_the_learned_potential": {"cubic_cell_side_angstrom": 11.795, "positions_angstrom": {"Ba": [[2.842, 1.179, 8.392], [5.45, 1.711, 3.804], [1.698, 2.092, 0.516], [6.928, 3.61, 10.781], [9.217, 8.571, 5.469], [2.709, 4.432, 5.879], [4.259, 6.051, 2.532], [8.877, 4.225, 6.637], [1.299, 9.978, 11.293], [2.982, 6.083, 10.425], [8.7, 3.47, 2.023], [6.445, 0.963, 7.356], [10.495, 1.187, 9.376], [1.42, 8.295, 4.625], [11.785, 7.123, 8.297], [6.278, 8.564, 9.36], [8.337, 7.499, 1.989]], "N": [[9.299, 8.043, 9.253], [4.287, 7.164, 5.117], [0.859, 5.678, 3.882], [4.477, 10.716, 9.065], [0.913, 2.821, 7.058], [0.557, 0.118, 7.14], [5.095, 10.019, 4.658], [3.6, 9.609, 6.618], [6.57, 2.159, 1.276], [6.122, 11.728, 11.206], [8.208, 10.61, 9.4], [6.136, 11.325, 2.318]], "O": [[9.104, 5.411, 9.689], [6.046, 8.041, 6.663], [2.245, 4.572, 1.623], [5.031, 4.323, 4.328], [1.75, 10.023, 8.601], [2.828, 0.868, 2.503], [2.484, 10.864, 4.497], [4.181, 0.548, 5.982], [6.883, 5.881, 5.394], [10.276, 1.547, 6.225], [2.764, 9.985, 2.04], [7.583, 3.521, 4.43], [11.731, 5.852, 1.384], [7.405, 6.933, 11.064], [11.576, 5.215, 10.675], [9.903, 6.885, 11.715], [3.282, 0.405, 11.009], [5.218, 8.788, 2.213], [1.532, 5.062, 8.377], [10.969, 10.236, 8.874], [0.079, 9.155, 6.661], [11.402, 0.237, 11.745], [6.84, 5.435, 2.706], [4.822, 4.454, 9.644], [10.087, 9.828, 11.26], [10.846, 3.856, 8.676], [4.279, 9.852, 11.652], [10.19, 11.224, 4.529], [7.939, 0.746, 5.28], [7.424, 9.159, 3.638], [10.944, 6.376, 5.988], [8.713, 0.232, 11.708], [9.95, 10.834, 1.908], [0.568, 1.781, 4.695], [10.794, 4.005, 4.801], [4.357, 3.012, 7.408], [0.653, 7.559, 11.104], [7.756, 1.436, 9.56], [5.02, 5.578, 7.289], [1.137, 2.735, 9.791], [9.977, 1.828, 3.647], [6.812, 3.684, 8.025], [0.057, 3.39, 2.509], [9.766, 6.151, 3.672], [0.576, 11.135, 2.8], [10.946, 8.981, 3.541], [3.536, 8.122, 8.969], [9.733, 3.269, 11.118], [3.269, 7.703, 0.833]], "Si": [[3.818, 10.901, 5.457], [2.215, 11.29, 2.938], [3.928, 9.089, 1.247], [10.896, 10.533, 3.202], [10.292, 4.367, 10.142], [0.878, 4.937, 2.37], [5.536, 6.518, 6.082], [6.594, 4.747, 4.159], [4.522, 11.207, 10.703], [7.657, 0.056, 10.394], [11.485, 6.473, 11.727], [10.07, 11.226, 0.348], [6.069, 9.912, 3.197], [11.324, 2.749, 3.918], [6.37, 0.55, 1.051], [9.467, 0.853, 4.932], [8.857, 6.906, 10.399], [0.765, 3.641, 8.493], [5.26, 4.136, 8.119], [9.569, 9.652, 9.656], [4.775, 8.692, 5.715], [11.045, 5.669, 4.525], [3.384, 9.599, 8.35], [0.372, 10.372, 7.665], [0.202, 1.513, 6.329]]}}, "structure_relaxed_by_dft": {"cubic_cell_side_angstrom": 11.75, "positions_angstrom": {"Ba": [[2.806, 1.141, 8.353], [5.448, 1.704, 3.774], [1.69, 2.086, 0.501], [6.948, 3.565, 10.73], [9.237, 8.511, 5.465], [2.716, 4.403, 5.852], [4.26, 6.018, 2.525], [8.896, 4.29, 6.637], [1.305, 9.932, 11.315], [2.918, 5.97, 10.456], [8.704, 3.521, 2.015], [6.42, 1.037, 7.276], [10.444, 1.173, 9.3], [1.449, 8.254, 4.594], [0.053, 7.135, 8.303], [6.171, 8.458, 9.368], [8.349, 7.511, 2.009]], "N": [[9.244, 7.956, 9.201], [4.272, 7.146, 5.095], [0.906, 5.639, 3.866], [4.426, 10.631, 9.041], [0.893, 2.814, 7.013], [0.518, 0.123, 7.122], [5.057, 10.01, 4.645], [3.55, 9.576, 6.595], [6.573, 2.163, 1.294], [6.07, 11.726, 11.137], [8.117, 10.521, 9.346], [6.117, 11.265, 2.277]], "O": [[9.046, 5.337, 9.695], [6.01, 8.044, 6.65], [2.254, 4.573, 1.551], [5.051, 4.32, 4.356], [1.697, 9.978, 8.578], [2.849, 0.907, 2.521], [2.43, 10.848, 4.496], [4.132, 0.579, 5.971], [6.894, 5.891, 5.405], [10.203, 1.553, 6.168], [2.781, 9.975, 2.055], [7.611, 3.524, 4.444], [11.684, 5.857, 1.403], [7.351, 6.873, 11.062], [11.545, 5.194, 10.653], [9.848, 6.838, 11.678], [3.233, 0.369, 10.986], [5.21, 8.73, 2.241], [1.551, 5.049, 8.328], [10.873, 10.168, 8.809], [0.072, 9.114, 6.599], [11.345, 0.215, 11.646], [6.848, 5.437, 2.719], [4.838, 4.481, 9.65], [10.001, 9.755, 11.204], [10.815, 3.851, 8.646], [4.304, 9.792, 11.628], [10.168, 11.186, 4.492], [7.873, 0.72, 5.176], [7.41, 9.141, 3.67], [10.986, 6.332, 5.998], [8.65, 0.22, 11.63], [9.892, 10.803, 1.881], [0.572, 1.758, 4.657], [10.763, 3.984, 4.759], [4.324, 3.017, 7.432], [0.641, 7.544, 11.055], [7.74, 1.421, 9.469], [4.998, 5.578, 7.275], [1.153, 2.737, 9.751], [9.942, 1.818, 3.583], [6.798, 3.699, 7.989], [0.077, 3.385, 2.47], [9.76, 6.161, 3.705], [0.576, 11.137, 2.726], [10.946, 8.948, 3.48], [3.447, 8.039, 8.926], [9.738, 3.205, 11.095], [3.231, 7.678, 0.862]], "Si": [[3.774, 10.88, 5.451], [2.21, 11.283, 2.934], [3.928, 9.054, 1.272], [10.864, 10.505, 3.157], [10.272, 4.328, 10.126], [0.901, 4.922, 2.346], [5.52, 6.509, 6.064], [6.615, 4.748, 4.177], [4.489, 11.146, 10.664], [7.599, 0.044, 10.315], [11.435, 6.459, 11.696], [10.007, 11.17, 0.313], [6.057, 9.884, 3.203], [11.291, 2.731, 3.875], [6.348, 0.561, 1.033], [9.41, 0.852, 4.866], [8.797, 6.846, 10.371], [0.77, 3.633, 8.447], [5.244, 4.15, 8.115], [9.484, 9.576, 9.598], [4.741, 8.679, 5.696], [11.054, 5.644, 4.521], [3.322, 9.531, 8.326], [0.332, 10.327, 7.623], [0.178, 1.509, 6.287]]}}, "run_times": ["melt and quench on the learned potential PET-MAD-S 1.6 (with VASP's single points, to correct its pressure), 6 runs (100 to 103 atoms): 4,099 to 9,682 s each on 4 vCPUs (AMD EPYC, Intel Xeon).", "r²SCAN+rVV10 relaxation in VASP, 6 runs (100 to 103 atoms): 643 to 1,354 s each on 16 vCPUs (AMD EPYC, Intel Xeon).", "r²SCAN response to a field in VASP, 4 runs (100 to 103 atoms): 866 to 1,842 s each on 16 vCPUs (AMD EPYC, Intel Xeon).", "r²SCAN+rVV10 force constants in VASP, 4 runs (100 to 103 atoms): 587 to 1,056 s each on 16 vCPUs (AMD EPYC, Intel Xeon).", "r²SCAN+rVV10 elastic constants in VASP, 5 runs (100 to 103 atoms): 969 to 1,744 s each on 16 vCPUs (AMD EPYC, Intel Xeon).", "HSE06 levels in VASP, 4 runs (100 to 103 atoms): 194 to 288 s each on 16 vCPUs (AMD EPYC, Intel Xeon).", "r²SCAN optical spectrum in VASP, 4 runs (100 to 103 atoms): 901 to 1,084 s each on 16 vCPUs (AMD EPYC, Intel Xeon).", "r²SCAN+rVV10 elastic constants in VASP, with no result: 1,697 s on 16 vCPUs (AMD EPYC)."]}